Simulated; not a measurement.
{"formula": "Hg3ReF6", "space_group": "C2/m", "property": "magnetic ground state among collinear orders", "method": {"name": "r²SCAN+rVV10", "program": "dft", "known_error": "On oxides and halides that come out as metals without a U in our tests, it told rightly whether a magnet has a net moment or is an antiferromagnet in 25 of 44, and gave moments to 32 of 38 that have no magnetic order. Its competing phases and elements may have used any of our builds. Put on one zero, their energies agreed within 0.13 meV per atom in nine of ten, but about one magnetic run in fifty ended in another state."}, "notes": ["The moments are spins alone, and a site's is that within a sphere whose radius is about 0.4 of its atom's shortest bond. That holds only a third to three quarters of a 4d or 5d ion's spin.", "A label such as F1 counts that element's sites, in the structure's order.", "The values with spin–orbit coupling rest on a further run, with no atom moved and the spins started along c. All the others leave it out.", "The polarisation is averaged over about 0.1 eV.", "Without a U, r²SCAN+rVV10 can turn an insulating oxide or halide with moments into a metal.", "The magnetic orders were compared without spin–orbit coupling, which is strong on Re, and can change which is lowest.", "r²SCAN+rVV10 can give a metal moments that are too large, or that the real one lacks, and can choose the wrong order."], "caution": "Some of these results are doubtful; see the notes after them.", "structure": {"cell": {"a": 5.044, "b": 8.775, "c": 7.543, "beta": 102.28}, "sites": [["Hg", "2a", 0, 0, 0], ["Hg", "4g", 0, 0.3319, 0], ["Re", "2d", 0, 0.5, 0.5], ["F", "4i", 0.2604, 0, 0.6679], ["F", "8j", 0.2007, 0.3502, 0.6487]], "relaxed_in": "r²SCAN+rVV10", "starting_structure": "a calculated one, made by putting other elements into a structure from the Materials Project or the Crystallography Open Database and relaxing it with the learned potential PET-OMat"}, "values": {"magnetic_order": "ferromagnetic", "kind_of_order_is_decided_in_this_method": false, "net_moment_μB_per_formula_unit": 1.95, "magnetisation_T": 0.14, "site_moments_μB": {"Re": 0.91, "F1": 0.08, "F2": 0.04}, "spin_polarisation_at_fermi_level_percent": 62, "with_spin_orbit": {"sizes_of_spin_moments_μB": {"Re": 0.87}, "net_spin_moment_μB_per_formula_unit": 1.92}, "without_it_on_the_same_k_points": {"sizes_of_spin_moments_μB": {"Re": 0.92}, "net_spin_moment_μB_per_formula_unit": 2.01}, "list_of_orders_from_another_structure_or_filling": [{"order": "parallel spins", "energy_meV_per_magnetic_atom": 0}, {"order": "spins opposed in 2/3 of the Re–Re pairs at 5.05 Å and none at 8.12 Å", "energy_meV_per_magnetic_atom": 0.4}, {"order": "spins opposed in 2/3 of the Re–Re pairs at 5.05 Å and all at 8.12 Å", "energy_meV_per_magnetic_atom": 0.6}, {"order": "spins opposed in none of the Re–Re pairs at 5.05 Å and all at 8.12 Å", "energy_meV_per_magnetic_atom": 1.7}]}, "ground_state": {"method": "r²SCAN+rVV10", "program": "dft", "energy_above_hull_meV_per_atom": 0}, "notes_on_the_results": {"notes": ["By their coarse meshes of k-points, the list's energies can be several meV off.", "The runs in the list of orders had another structure, spin state or filling of the orbitals than the ground state, so their energies don't measure the coupling of its spins.", "The crystal's relaxation began in space group P-31m with 10 atoms in the primitive cell, and didn't keep that symmetry.", "The magnetic order is undecided, since the lowest states are too close to rank with confidence. One of them has opposed spins and no net moment, and the values are for another.", "This is the lowest state found from 11 collinear starts. The list's distances and energies, per Re, are from rougher runs with fewer k-points, on one structure from earlier in the search, far from the final one. With the two compared states relaxed and with the full k-points, the best other state lies 1.9 meV per Re higher.", "Parallel spins gain 82 meV per Re on leaving the crystal's symmetry, under which the electrons share a degenerate level's orbitals equally. That comes from filling some of those orbitals rather than others, together with the distortion, and mostly from the filling if the atoms hardly move."]}}